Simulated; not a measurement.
{"material": "amorphous Ga₂Ti₂O₇ on monolayer MoSe₂", "family": "amorphous insulators on monolayer channels", "design": {"channel": "MoSe2", "host": "Ga", "guest": "Ti", "share": 0.5, "nitrogen": 0}, "what": "one cell of amorphous Ga₂Ti₂O₇", "formula": "Ga20Ti20O70", "method": "Quenched from the melt with the learned potential PET-MAD, which also gave the vibrations, and relaxed with its cell in r²SCAN (our DFT code). The gap with vibrations is from one snapshot, so its difference from the gap at rest is noisy. A gap is at Γ. It passes over one filled level for every 20 anions, and up to as many empty ones that are spread over fewer than ten atoms. The optical permittivity is from r²SCAN in VASP.", "check_against_measurements": {"summary": "This method failed its check, against 20 barriers for holes by photoemission on MoS₂ and WS₂ of one or more layers. A change of insulator was 1.31 eV off (root mean square), where 0.5 was allowed and predicting no change gives 1.28. The values were 1.0 eV off, and the worst, one each of TiO₂ and ZnO, 2.5 eV. Three changes of channel on silica were 0.95 eV off, against 0.57. Six conduction edges by internal photoemission were from 0.4 eV too low to 1.4 eV too high. These figures are from before hydrogen was tethered to the anions in the melt. The channel's gap, which the barrier for electrons subtracts, is unchecked, as are the density, the permittivity and the bonds.", "properties": {}}, "caveats": ["By our own rule, a cell is partly crystallised if its cations' strongest Bragg peak is over half a perfect crystal's. Glassy ones have 0.15 to 0.4 of it, and some lie between.", "The hybrid's gaps of these glasses can miss those of real films by about 2 eV either way. Silica's is 9.9 eV against a measured 8.9 (Afanas'ev and Stesmans, 2000)."], "quench_ps": 14.7, "partly_crystallised": false, "density_g_cm3": 4.01, "optical_permittivity_zz": 3.929, "gap_ev": {"r2scan": 3.541, "hse06": 4.833, "dielectric_dependent_pbe0": 5.651, "dielectric_dependent_pbe0_with_vibrations": 5.528}, "cations": {"Ga": {"anions_around": 4.35, "median_bond_angstrom": 1.87}, "Ti": {"anions_around": 5.2, "median_bond_angstrom": 1.936}}, "largest_force_left_ev_angstrom": 0.049, "structure_from_learned_potential": {"lattice_angstrom": [[11.313, 0.0, 0.0], [0.0, 11.313, 0.0], [0.0, 0.0, 11.313]], "sites_fractional": [["Ga", 0.4621, 0.0509, 0.9021], ["O", 0.1681, 0.0757, 0.0411], ["O", 0.3952, 0.718, 0.6967], ["Ti", 0.4067, 0.3735, 0.921], ["O", 0.432, 0.7193, 0.9813], ["Ti", 0.0533, 0.8567, 0.5674], ["O", 0.5985, 0.8036, 0.8158], ["O", 0.2441, 0.1478, 0.3953], ["Ti", 0.6971, 0.444, 0.0127], ["O", 0.5713, 0.6963, 0.2438], ["O", 0.3364, 0.4738, 0.0306], ["O", 0.6004, 0.0834, 0.9931], ["O", 0.5708, 0.2819, 0.5747], ["Ti", 0.9399, 0.309, 0.0601], ["O", 0.8019, 0.3472, 0.6518], ["Ga", 0.208, 0.1932, 0.9198], ["O", 0.9667, 0.213, 0.7982], ["Ti", 0.7441, 0.2507, 0.5408], ["O", 0.4454, 0.4679, 0.8016], ["O", 0.6838, 0.4588, 0.1816], ["Ti", 0.3532, 0.5692, 0.7132], ["O", 0.6988, 0.1009, 0.5905], ["O", 0.3706, 0.8949, 0.389], ["Ti", 0.2755, 0.6545, 0.0074], ["O", 0.338, 0.7512, 0.1775], ["Ga", 0.5187, 0.412, 0.4897], ["O", 0.6629, 0.1936, 0.1857], ["Ga", 0.0683, 0.811, 0.8827], ["O", 0.7971, 0.6642, 0.1343], ["Ti", 0.9913, 0.6484, 0.3999], ["O", 0.697, 0.5703, 0.9216], ["O", 0.3571, 0.933, 0.8273], ["Ti", 0.2443, 0.9832, 0.7167], ["Ga", 0.3221, 0.0299, 0.4764], ["Ti", 0.7326, 0.6086, 0.2653], ["O", 0.9568, 0.9847, 0.6394], ["Ga", 0.0079, 0.036, 0.0486], ["Ga", 0.1432, 0.3999, 0.7332], ["O", 0.3602, 0.0814, 0.6323], ["O", 0.7556, 0.878, 0.6224], ["O", 0.5575, 0.0417, 0.7625], ["O", 0.145, 0.2705, 0.636], ["Ga", 0.4392, 0.7904, 0.8322], ["O", 0.0983, 0.3034, 0.018], ["O", 0.1248, 0.8428, 0.7311], ["Ti", 0.9641, 0.6205, 0.0939], ["Ga", 0.542, 0.0933, 0.1482], ["O", 0.3788, 0.1926, 0.9263], ["O", 0.7967, 0.702, 0.3915], ["O", 0.1936, 0.9556, 0.5554], ["Ga", 0.5271, 0.1198, 0.6186], ["Ga", 0.1915, 0.4198, 0.0908], ["O", 0.9518, 0.9595, 0.1743], ["Ga", 0.5006, 0.6514, 0.3936], ["O", 0.2428, 0.3443, 0.85], ["O", 0.9768, 0.7168, 0.5532], ["Ga", 0.6341, 0.3247, 0.2672], ["O", 0.406, 0.1619, 0.2008], ["O", 0.9354, 0.2917, 0.2104], ["O", 0.021, 0.3341, 0.4385], ["O", 0.546, 0.9444, 0.2272], ["Ti", 0.5549, 0.9346, 0.3866], ["Ti", 0.0275, 0.8796, 0.2826], ["O", 0.7847, 0.3136, 0.9336], ["O", 0.2373, 0.3435, 0.2209], ["O", 0.3371, 0.6449, 0.3913], ["O", 0.4877, 0.3395, 0.3412], ["O", 0.5592, 0.3698, 0.9875], ["Ti", 0.5027, 0.804, 0.1252], ["Ga", 0.7199, 0.7902, 0.4961], ["O", 0.9984, 0.4494, 0.7851], ["O", 0.1279, 0.7854, 0.4097], ["O", 0.786, 0.0603, 0.8217], ["O", 0.8105, 0.823, 0.8542], ["O", 0.1655, 0.0887, 0.7974], ["Ti", 0.8851, 0.3434, 0.7881], ["O", 0.8731, 0.1602, 0.483], ["Ga", 0.7448, 0.1441, 0.9559], ["Ga", 0.6947, 0.933, 0.7648], ["O", 0.2555, 0.6181, 0.8606], ["Ga", 0.2575, 0.5229, 0.4798], ["O", 0.9572, 0.9269, 0.4286], ["Ga", 0.8995, 0.3706, 0.3448], ["O", 0.8893, 0.5289, 0.3138], ["O", 0.999, 0.7231, 0.239], ["O", 0.4973, 0.0663, 0.4583], ["O", 0.8928, 0.1482, 0.0282], ["Ti", 0.7099, 0.7388, 0.9279], ["O", 0.7155, 0.9459, 0.4089], ["O", 0.9977, 0.9561, 0.9083], ["Ti", 0.3394, 0.2608, 0.3019], ["O", 0.8997, 0.47, 0.0485], ["O", 0.6364, 0.8213, 0.0474], ["O", 0.2777, 0.3639, 0.4477], ["O", 0.133, 0.5714, 0.0938], ["Ti", 0.8347, 0.0129, 0.5178], ["O", 0.4146, 0.9577, 0.0488], ["O", 0.9787, 0.7005, 0.9633], ["Ga", 0.2553, 0.9385, 0.0796], ["O", 0.6074, 0.5331, 0.4159], ["O", 0.5568, 0.7855, 0.4738], ["Ga", 0.9489, 0.0522, 0.7862], ["O", 0.2077, 0.524, 0.644], ["O", 0.195, 0.8085, 0.9922], ["O", 0.1095, 0.5538, 0.4132], ["Ti", 0.2725, 0.7893, 0.3229], ["O", 0.1829, 0.912, 0.2288], ["O", 0.744, 0.3319, 0.3932], ["Ti", 0.1513, 0.2658, 0.4832], ["O", 0.417, 0.5146, 0.5626]]}, "structure_after_r2scan": {"lattice_angstrom": [[11.139, -0.094, 0.244], [-0.094, 11.251, -0.039], [0.244, -0.039, 11.479]], "sites_fractional": [["Ga", 0.4619, 0.0532, 0.9026], ["O", 0.1665, 0.0754, 0.0363], ["O", 0.3974, 0.7219, 0.6996], ["Ti", 0.4088, 0.3766, 0.9143], ["O", 0.4302, 0.7178, 0.9795], ["Ti", 0.0516, 0.8576, 0.5701], ["O", 0.5986, 0.8085, 0.8145], ["O", 0.245, 0.1452, 0.4026], ["Ti", 0.698, 0.445, 0.0151], ["O", 0.5673, 0.7029, 0.2501], ["O", 0.3342, 0.4721, 0.0257], ["O", 0.5995, 0.0842, 0.99], ["O", 0.5712, 0.2831, 0.5719], ["Ti", 0.9416, 0.3089, 0.0566], ["O", 0.8062, 0.3479, 0.6509], ["Ga", 0.2075, 0.1945, 0.9142], ["O", 0.9666, 0.218, 0.8068], ["Ti", 0.7492, 0.2547, 0.5386], ["O", 0.4521, 0.4763, 0.7979], ["O", 0.6784, 0.4574, 0.1831], ["Ti", 0.356, 0.5711, 0.7128], ["O", 0.7001, 0.1043, 0.5897], ["O", 0.3721, 0.894, 0.3819], ["Ti", 0.2697, 0.6536, 0.0062], ["O", 0.3363, 0.7452, 0.1755], ["Ga", 0.517, 0.4098, 0.4878], ["O", 0.666, 0.1927, 0.1797], ["Ga", 0.0614, 0.809, 0.8867], ["O", 0.7944, 0.6624, 0.1443], ["Ti", 0.9893, 0.6532, 0.4022], ["O", 0.7057, 0.5674, 0.9196], ["O", 0.3531, 0.9347, 0.83], ["Ti", 0.2435, 0.9775, 0.7192], ["Ga", 0.3268, 0.0278, 0.4771], ["Ti", 0.7306, 0.602, 0.2742], ["O", 0.9605, 0.9916, 0.6392], ["Ga", 0.0031, 0.0358, 0.0505], ["Ga", 0.1419, 0.402, 0.7358], ["O", 0.3606, 0.0794, 0.6325], ["O", 0.7551, 0.882, 0.6203], ["O", 0.5581, 0.046, 0.7617], ["O", 0.1296, 0.2753, 0.6354], ["Ga", 0.436, 0.7923, 0.8359], ["O", 0.1041, 0.3056, 0.0139], ["O", 0.1201, 0.8422, 0.7348], ["Ti", 0.9581, 0.6189, 0.103], ["Ga", 0.5422, 0.0908, 0.145], ["O", 0.3782, 0.1948, 0.9248], ["O", 0.7979, 0.696, 0.3992], ["O", 0.2013, 0.9449, 0.5595], ["Ga", 0.5282, 0.119, 0.618], ["Ga", 0.1921, 0.4174, 0.0997], ["O", 0.9505, 0.9629, 0.1805], ["Ga", 0.496, 0.6515, 0.4], ["O", 0.2492, 0.3418, 0.8359], ["O", 0.9715, 0.7183, 0.5564], ["Ga", 0.6372, 0.3198, 0.2676], ["O", 0.4046, 0.1587, 0.2019], ["O", 0.9459, 0.2914, 0.2055], ["O", 0.0206, 0.3391, 0.4351], ["O", 0.5535, 0.9439, 0.2218], ["Ti", 0.5605, 0.9304, 0.3803], ["Ti", 0.0269, 0.8834, 0.2832], ["O", 0.7837, 0.3137, 0.9337], ["O", 0.2344, 0.3396, 0.2254], ["O", 0.3313, 0.6456, 0.3925], ["O", 0.4881, 0.3326, 0.345], ["O", 0.5576, 0.3726, 0.9839], ["Ti", 0.5053, 0.8008, 0.1269], ["Ga", 0.7188, 0.7917, 0.4979], ["O", 0.9964, 0.4551, 0.7923], ["O", 0.1243, 0.7852, 0.4086], ["O", 0.7916, 0.0587, 0.8212], ["O", 0.8194, 0.8136, 0.8397], ["O", 0.1578, 0.0872, 0.7951], ["Ti", 0.8826, 0.3458, 0.7881], ["O", 0.8798, 0.1635, 0.481], ["Ga", 0.7469, 0.1448, 0.9528], ["Ga", 0.6957, 0.9381, 0.7622], ["O", 0.2521, 0.6157, 0.8612], ["Ga", 0.2509, 0.5245, 0.483], ["O", 0.9615, 0.9287, 0.4329], ["Ga", 0.9063, 0.3718, 0.3376], ["O", 0.8922, 0.5295, 0.3034], ["O", 0.0001, 0.7261, 0.2409], ["O", 0.5033, 0.061, 0.4574], ["O", 0.8892, 0.1481, 0.0307], ["Ti", 0.71, 0.7354, 0.9135], ["O", 0.721, 0.9442, 0.4086], ["O", 0.991, 0.9548, 0.9132], ["Ti", 0.3376, 0.2583, 0.3031], ["O", 0.8939, 0.4669, 0.052], ["O", 0.6412, 0.8112, 0.0428], ["O", 0.2745, 0.3655, 0.4503], ["O", 0.13, 0.5676, 0.0996], ["Ti", 0.8383, 0.0157, 0.5198], ["O", 0.4159, 0.9557, 0.0487], ["O", 0.9751, 0.6971, 0.9725], ["Ga", 0.2526, 0.9403, 0.0765], ["O", 0.6065, 0.5332, 0.4083], ["O", 0.5545, 0.7868, 0.4765], ["Ga", 0.9618, 0.0542, 0.7883], ["O", 0.2077, 0.527, 0.6459], ["O", 0.1906, 0.8081, 0.993], ["O", 0.1033, 0.5542, 0.4189], ["Ti", 0.2712, 0.7878, 0.3193], ["O", 0.1858, 0.9141, 0.2284], ["O", 0.7472, 0.3304, 0.3895], ["Ti", 0.1443, 0.2651, 0.4851], ["O", 0.4203, 0.522, 0.558]]}, "run_times": ["r²SCAN and HSE06 on the channel in our DFT code, 2 runs (3 to 12 atoms): 10 to 58 s each on 16 vCPUs (AMD EPYC).", "melt, quench and vibrations of the glass with PET-MAD, 6 runs (110 atoms): 2,395 to 4,242 s each on 4 vCPUs (AMD EPYC).", "r²SCAN relaxation of the glass in our DFT code, 6 runs (110 atoms): 220 to 949 s each on 16 vCPUs (AMD EPYC, Intel Xeon).", "levels of the glass in our DFT code, once with HSE06 and twice with dielectric-dependent PBE0, 6 runs (110 atoms): 337 to 811 s each on 16 vCPUs (AMD EPYC, Intel Xeon).", "melt and quench of the film with PET-MAD, 16 runs (144 atoms): 2,376 to 3,022 s each on 4 vCPUs (AMD EPYC).", "relaxation of the sheet on the film with PET-MAD and D3, 16 runs (180 atoms): 436 to 710 s each on 4 vCPUs (AMD EPYC).", "r²SCAN+rVV10 relaxation of the stack in our DFT code, 16 runs (180 atoms): 80 to 238 s each on 16 vCPUs (AMD EPYC, Intel Xeon)."]}